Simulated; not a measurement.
{"formula": "ScInIrO6", "space_group": "P-31c", "property": "phonon spectrum", "method": {"name": "harmonic phonons by finite displacements in r²SCAN", "program": "The DFT code for the forces and phonopy 4.13 for the interpolation, with our own scripts for the force constants and sums", "known_error": "In our tests of r²SCAN on magnetic insulators, mostly with a U, the highest optical frequency at Γ, without any longitudinal shift, was typically 1% from the measured one and at worst 35% (17 crystals), and the entropy, which lacks the spins' part, up to 22% too low (4)."}, "notes": ["The force constants are from frozen waves at 6 distinct wavevectors, on a superlattice that is at least 10 Å across.", "Its magnetic state has less symmetry than its space group, as has any distortion that comes with it, which can split modes, and where it makes two kinds of one named point, the softer is listed.", "The LO–TO splitting is from Born charges and ε∞ found by perturbation theory with PBEsol+U, on the crystal as relaxed in PBEsol+U, with a U of 2.5 eV on Ir, so the longitudinal modes and the highest frequency are less sure than the rest.", "The sums over the modes are given whether or not the crystal survives to each temperature, and leave out anharmonicity, thermal expansion and the spins' part.", "An instability between the calculated wavevectors could be missed, as could a weak one to a uniform strain.", "The Debye temperature is that of a Debye spectrum with the same mean frequency, and can lie far from the usual one, which rests on the sound waves.", "The dispersion's lines are in the reciprocal axes of the conventional cell, and run from Γ up to the wave that doubles the primitive cell. A point with * is interpolated, which is least sure for the lowest branches, and can make a real mode imaginary. At ζ = 0 the longitudinal modes have their shift for that direction. The moments make some equivalent directions unlike. Each line is only one of those, and its indices don't say which.", "The values leave out spin–orbit coupling.", "The remaining notes are on the crystal's structure and ground state.", "The magnetic orders were compared without spin–orbit coupling, which is strong on Ir, and can change which is lowest.", "r²SCAN can choose the wrong magnetic order, or give one to a crystal that really has none."], "caution": "The crystal's structure or ground state is in some doubt; see the notes after the results.", "structure": {"cell": {"a": 5.212, "c": 9.074}, "sites": [["Sc", "2c", "1/3", "2/3", 0.25], ["In", "2b", 0, 0, 0], ["Ir", "2d", "2/3", "1/3", 0.25], ["O", "12i", 0.0226, 0.3613, 0.6321]], "relaxed_in": "r²SCAN", "starting_structure": "a calculated one from the Alexandria database"}, "values": {"has_imaginary_modes": false, "highest_frequency_cm-1": 724, "optical_frequencies_at_gamma_cm-1": [100, 100, 105, 121, 135, 135, 153, 159, 180, 183, 183, 206, 208, 243, 245, 293, 294, 294, 300, 301, 319, 322, 324, 333, 334, 358, 388, 425, 428, 448, 450, 452, 459, 476, 476, 479, 481, 558, 561, 566, 575, 579, 580, 580, 596, 596, 623, 624, 692, 713, 723], "frequencies_at_zone_boundary_cm-1": {"A": [59, 59, 59, 59, 86, 86, 130, 130, 166, 166, 167, 167, 193, 193, 224, 224, 225, 225, 298, 298, 298, 298, 302, 302, 328, 328, 330, 330, 376, 376, 437, 437, 440, 440, 454, 454, 478, 478, 478, 478, 565, 565, 568, 568, 578, 578, 612, 612, 614, 614, 678, 678, 720, 720], "M": [69, 93, 99, 110, 110, 113, 127, 131, 140, 141, 144, 154, 187, 191, 229, 245, 254, 254, 264, 273, 283, 288, 304, 309, 319, 320, 324, 355, 377, 378, 440, 458, 463, 465, 467, 468, 473, 476, 486, 512, 539, 567, 567, 579, 580, 599, 606, 615, 624, 630, 663, 685, 693, 707], "L": [87, 87, 97, 97, 112, 112, 131, 131, 136, 136, 163, 163, 175, 175, 236, 236, 256, 256, 280, 280, 286, 286, 296, 296, 317, 317, 342, 342, 378, 378, 450, 450, 462, 462, 469, 469, 474, 474, 495, 495, 561, 561, 569, 569, 588, 588, 613, 613, 621, 621, 678, 678, 699, 699]}, "dispersion_cm-1": {"(ζ, 0, 0)": {"ζ = 0": [0, 0, 0, 100, 100, 105, 121, 135, 138, 153, 159, 180, 183, 187, 206, 208, 243, 245, 293, 294, 300, 301, 319, 319, 324, 331, 333, 334, 358, 388, 426, 448, 450, 452, 459, 472, 476, 476, 480, 535, 558, 561, 566, 575, 579, 580, 580, 596, 603, 623, 652, 692, 713, 723], "ζ = 1/4*": [58, 63, 92, 102, 107, 113, 117, 127, 140, 153, 157, 158, 182, 185, 212, 221, 244, 249, 279, 293, 298, 305, 307, 314, 318, 325, 328, 341, 371, 384, 427, 450, 461, 463, 469, 470, 471, 478, 481, 523, 546, 563, 569, 570, 585, 587, 593, 611, 619, 619, 666, 689, 700, 721], "ζ = 1/2": [70, 94, 99, 110, 110, 113, 127, 132, 139, 142, 143, 154, 186, 191, 227, 245, 254, 256, 265, 272, 283, 288, 304, 310, 317, 321, 323, 355, 376, 378, 436, 458, 461, 465, 469, 470, 474, 476, 488, 514, 534, 566, 569, 578, 583, 600, 602, 615, 623, 631, 680, 685, 697, 707]}, "(ζ, ζ, 0)": {"ζ = 0": [0, 0, 0, 100, 100, 105, 121, 135, 138, 153, 159, 180, 183, 187, 206, 208, 243, 245, 293, 294, 300, 301, 319, 319, 322, 332, 333, 334, 358, 388, 427, 448, 450, 452, 459, 471, 476, 476, 480, 535, 558, 561, 566, 575, 579, 580, 580, 596, 603, 623, 653, 692, 713, 723], "ζ = 1/3*": [94, 96, 110, 112, 113, 116, 120, 122, 138, 140, 150, 152, 195, 196, 222, 235, 256, 256, 264, 267, 296, 297, 299, 305, 317, 317, 343, 344, 374, 377, 441, 456, 457, 459, 468, 474, 476, 476, 493, 493, 541, 546, 581, 582, 590, 600, 606, 607, 636, 636, 681, 685, 691, 702], "ζ = 1/2": [70, 94, 99, 110, 110, 113, 127, 132, 139, 142, 143, 154, 186, 191, 227, 245, 254, 256, 265, 272, 283, 288, 304, 310, 317, 321, 323, 355, 376, 378, 436, 458, 461, 465, 469, 470, 474, 476, 488, 514, 534, 566, 569, 578, 583, 600, 602, 615, 623, 631, 680, 685, 697, 707]}, "(0, 0, ζ)": {"ζ = 0": [0, 0, 0, 100, 100, 105, 129, 135, 135, 159, 180, 182, 183, 183, 206, 208, 243, 245, 293, 294, 294, 300, 301, 319, 322, 324, 333, 334, 358, 388, 425, 428, 448, 450, 452, 460, 476, 476, 479, 481, 558, 561, 575, 579, 580, 580, 596, 596, 623, 624, 638, 692, 713, 723], "ζ = 1/4*": [30, 30, 48, 85, 85, 103, 129, 143, 148, 148, 178, 179, 187, 190, 211, 213, 238, 238, 295, 295, 296, 300, 300, 312, 324, 326, 332, 333, 365, 385, 429, 431, 446, 448, 450, 459, 476, 477, 479, 480, 560, 563, 573, 575, 576, 580, 603, 603, 620, 621, 652, 691, 714, 723], "ζ = 1/2": [59, 59, 59, 59, 86, 86, 130, 130, 166, 166, 167, 167, 193, 193, 224, 224, 225, 225, 298, 298, 298, 298, 302, 302, 328, 328, 330, 330, 376, 376, 437, 437, 440, 440, 454, 454, 478, 478, 478, 478, 565, 565, 568, 568, 578, 578, 612, 612, 614, 614, 678, 678, 720, 720]}}, "density_of_states": {"bin_width_cm-1": 40, "percent_of_modes": [0, 2, 9, 9, 5, 4, 6, 11, 6, 4, 1, 14, 3, 2, 10, 7, 2, 5, 0]}, "mean_frequency_cm-1": 369, "mean_frequency_by_element_cm-1": {"Sc": 264, "In": 153, "Ir": 201, "O": 450}, "debye_temperature_of_the_mean_frequency_K": 707, "widest_gap_cm-1": 37, "branch_groups": [{"branches": 14, "range_cm-1": [0, 198], "kinetic_energy_percent": {"In": 38, "Ir": 30, "O": 17, "Sc": 15}}, {"branches": 16, "range_cm-1": [205, 388], "kinetic_energy_percent": {"O": 70, "Sc": 19}}, {"branches": 24, "range_cm-1": [425, 724], "kinetic_energy_percent": {"O": 93}}], "zero_point_energy_meV_per_atom": 68.6, "vibrational_free_energy_meV_per_atom": {"50 K": 68, "100 K": 67, "200 K": 59, "298 K": 43, "600 K": -40, "1000 K": -205}, "vibrational_entropy_J_per_K_mol_atoms": {"50 K": 1.1, "100 K": 4.4, "200 K": 11.8, "298 K": 18.5, "600 K": 33.4, "1000 K": 45.5}, "isochoric_heat_capacity_J_per_K_mol_atoms": {"50 K": 2.7, "100 K": 7.2, "200 K": 14.6, "298 K": 18.8, "600 K": 23.0, "1000 K": 24.2}, "isochoric_specific_heat_at_298_K_J_per_g_K": 0.377, "mean_on_site_force_constant_N_per_m": {"Sc": 227, "In": 191, "Ir": 731, "O": 215}, "rms_displacement_along_one_axis_at_298_K_Å": {"Sc": 0.074, "In": 0.067, "Ir": 0.055, "O": 0.078}, "rms_displacement_along_one_axis_at_0_K_Å": {"Sc": 0.043, "In": 0.033, "Ir": 0.026, "O": 0.054}, "rms_displacement_by_axis_at_298_K_Å": {"Sc": {"c": 0.09, "perpendicular to c": 0.064}, "In": {"c": 0.066, "perpendicular to c": 0.067}, "Ir": {"c": 0.061, "perpendicular to c": 0.052}, "O": {"c": 0.082, "perpendicular to c": 0.075}}}, "ground_state": {"method": "r²SCAN", "program": "dft", "energy_above_hull_meV_per_atom": 67, "magnetic_order": "antiferromagnetic", "kind_of_order_is_decided_in_this_method": false}, "notes_on_the_results": {"notes": ["The optical frequencies at Γ are without the shift of the longitudinal modes, which takes none above the highest.", "The zone's boundary is listed only where a wave doubles the cell. The softest mode there has 45% of its kinetic energy on Ir, 23% on In, 21% on O and 11% on Sc, and moves the atoms mostly perpendicular to c.", "The forces are those of its calculated antiferromagnetic order at 0 K.", "The remaining notes are on the crystal's structure and ground state.", "The magnetic order is undecided, since the states that were compared may fill their orbitals differently.", "Without a U, the gap in r²SCAN of a compound with moments on an open d shell can be several times too narrow."]}, "run_times": {"this_property": ["r²SCAN single point, 134 runs (spin-polarised): from 36 s (36 atoms, 128 k-points) to 5.6 min (72 atoms, 64 k-points) on 16 vCPUs, summing to 4.5 h.", "PBEsol+U single point, 6 runs (36 atoms, 24 k-points, spin-polarised): 17 to 39 s each on 4 vCPUs (AMD EPYC), summing to 2.9 min.", "PBEsol+U single point, 2 runs (36 atoms, spin-polarised): 23 s (96 k-points) and 50 s (90 k-points) on 16 vCPUs.", "PBEsol+U search for the lowest filling of the orbitals (36 atoms, 12 k-points, spin-polarised, light settings): 10 s on 4 vCPUs (AMD EPYC).", "PBEsol+U relaxation (36 atoms, 54 k-points, spin-polarised, 5 steps): 47 s on 16 vCPUs (Intel Xeon).", "PBEsol+U single point with band energies, 2 runs (36 atoms, 90 k-points, spin-polarised): 30 s (bands at 28 k-points) and 48 s (bands at 114 k-points) on 16 vCPUs (AMD EPYC).", "PBEsol+U DFPT permittivity and Born charges with their ground state (36 atoms, 90 k-points, further k-points of its own for the field's response, spin-polarised): 6.1 min on 16 vCPUs (AMD EPYC).", "phonopy, phonon spectrum and thermal properties from given force constants (18 atoms): 5 s on 4 vCPUs (AMD EPYC).", "phonopy, phonon density of states from given force constants (18 atoms): 3 s on 4 vCPUs (AMD EPYC).", "phonopy, phonon dispersion from given force constants (18 atoms): 2 s on 4 vCPUs (AMD EPYC).", "Together these used 75 vCPU-hours."]}}